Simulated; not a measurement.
{"formula": "Tl2VF6", "space_group": "Immm", "property": "magnetic ground state among collinear orders", "method": {"name": "r²SCAN+U (U = 1 eV on V)", "program": "dft", "known_error": "On oxides and halides with a U in our tests, it told rightly whether a magnet has a net moment or is an antiferromagnet in 158 of 184, missed measured ordered moments by 0.3 μB on average, and gave an order to 10 of 11 that really have none. Its competing phases and elements may have used any of our builds. Put on one zero, their energies agreed within 0.13 meV per atom in nine of ten, but about one magnetic run in fifty ended in another state."}, "notes": ["The moments are spins alone, and a site's is that within a sphere whose radius is about 0.4 of its atom's shortest bond.", "The values with spin–orbit coupling rest on a further run, with no atom moved and the spins started along c. All the others leave it out.", "In our tests on five chlorides and bromides, the gap in r²SCAN with a U was up to 1.5 eV too narrow. We have tested no fluoride, whose gap may be several eV too narrow.", "A U can give moments to a compound with one d electron that really has none, as it does the metal SrVO₃, and VO₂, whose ions really pair.", "With a U, an order of the d orbitals can distort a crystal far more than it really does."], "caution": "Some of these results are doubtful; see the notes after them.", "structure": {"cell": {"a": 5.939, "b": 5.96, "c": 8.756}, "sites": [["Tl", "4i", 0, 0, 0.2511], ["V", "2b", 0, 0.5, 0.5], ["F", "4j", 0.5, 0, 0.2139], ["F", "8n", 0.2848, 0.2217, 0]], "relaxed_in": "r²SCAN+U (U = 1 eV on V)", "starting_structure": "a calculated one from the Materials Project"}, "values": {"magnetic_order": "ferromagnetic", "kind_of_order_is_decided_in_this_method": false, "net_moment_μB_per_formula_unit": 1.0, "magnetisation_T": 0.075, "site_moments_μB": {"V": 0.79}, "with_spin_orbit": {"sizes_of_spin_moments_μB": {"V": 0.79}, "net_spin_moment_μB_per_formula_unit": 1.0}, "without_it_on_the_same_k_points": {"sizes_of_spin_moments_μB": {"V": 0.79}, "net_spin_moment_μB_per_formula_unit": 1.0}, "list_of_orders": [{"order": "spins opposed in none of the V–V pairs at 5.94 Å, none at 5.96 Å and all at 6.07 Å", "energy_meV_per_magnetic_atom": -0.2}, {"order": "spins opposed in all of the V–V pairs at 5.94 Å, all at 5.96 Å and half at 6.07 Å", "energy_meV_per_magnetic_atom": -0.2}, {"order": "spins opposed in none of the V–V pairs at 5.94 Å, all at 5.96 Å and half at 6.07 Å", "energy_meV_per_magnetic_atom": -0.1}, {"order": "spins opposed in all of the V–V pairs at 5.94 Å, none at 5.96 Å and half at 6.07 Å", "energy_meV_per_magnetic_atom": -0.1}, {"order": "parallel spins", "energy_meV_per_magnetic_atom": 0}]}, "ground_state": {"method": "r²SCAN+U", "program": "dft", "energy_above_hull_meV_per_atom": 15}, "notes_on_the_results": {"notes": ["By their coarse meshes of k-points, the list's energies can be several meV off.", "The lowest orders that were compared lie within 1 meV per magnetic atom of each other, so in this method the crystal would order only below about 10 K, if at all, unless other pairs of spins couple more strongly.", "In a separate calculation of its elastic constants at 0 K, a strain lowered the structure's energy, so it came out mechanically unstable. These values are for it undistorted.", "The crystal's structure is within 0.1 Å of space group I4/mmm.", "The crystal's relaxation began in space group Fm-3m with 9 atoms in the primitive cell, and didn't keep that symmetry.", "The crystal lies 15 meV per atom above another structure of this formula, one from OQMD in space group C2/m.", "The magnetic order is undecided, since the lowest states are too close to rank with confidence. One of them has opposed spins and no net moment, and the values are for another.", "No state is clearly lower than this one, of those found from six collinear starts. The list's distances and energies, per V, are from rougher runs with fewer k-points, on the structure relaxed from parallel spins. With the full k-points, and relaxed only where that promised a gain, the best other state lies 0.2 meV per V lower. That is so slight that parallel spins are shown by convention. The gap depends on the order: in r²SCAN+U and on the same k-points, another state, with opposed spins and no net moment, has a gap that is 0.08 eV wider. The list leaves out the state without moments, which lies at +896.", "The electrons with a U may settle in several states, and this is the lowest that a search found in this cell. The orbitals with a U have less symmetry than the starting structure, and the atoms were free to follow. A run that starts from free atoms' orbitals, with high parallel spins, ends instead in a metal. That lies 51 meV per atom above the lowest state that a search of the orbitals finds, with both on a starting guess that a learned potential had relaxed and DFT hadn't."]}}